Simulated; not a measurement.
{"formula": "Ca3ZnO4", "space_group": "Cmmm", "property": "Seebeck coefficient against doping and temperature", "of": {"carriers": "electrons"}, "method": {"name": "Boltzmann equation at a constant relaxation time, on HSE06's bands with spin–orbit coupling, as our own script fitted them to its levels and r²SCAN's", "program": "The DFT code and BoltzTraP2 26.3.1", "known_error": "In our only tests with gaps over 1 eV in r²SCAN, on three oxides and TiCoSb, whose gaps reach 2.2 eV, it fell short of all 14 measured coefficients, typically by a third."}, "notes": ["BoltzTraP2 interpolated the bands from 329 k-points that symmetry leaves distinct, and misses further points near the edges by about 1 meV.", "Each mass is that of one parabolic band with as many electrons and the same conductivity or Seebeck coefficient.", "The values without an axis are for grains of all orientations side by side.", "While one sign of carrier conducts, the coefficient depends on how the relaxation time changes with energy, and not on its length. The second set of values has scattering in proportion to the density of states, which in doped crystals missed measurements by more, nearly always falling short, and sometimes had the wrong sign.", "The highest power factor is sought among the dopings of 10¹⁷ to 10²¹ per cm³ that give the coefficient the carriers' own sign, and leave the Fermi level within 0.5 eV of the gap.", "Doping only moves the Fermi level in the static crystal's bands, which is crude at 10²¹ per cm³. Phonon drag and polarons are left out, and whether the crystal can be so doped or so heated isn't calculated.", "The remaining notes are on the crystal's structure and ground state.", "The gap in r²SCAN is typically 20 to 30% too narrow, by our tests."], "caution": "Some of these results are doubtful; see the notes after them.", "values": {"net_doping_per_cm3": [1e+18, 1e+19, 1e+20, 1e+21], "seebeck_coefficient_microvolt_per_K": {"300 K": [-361, -176, -51, null], "600 K": [-452, -258, -97, null], "900 K": [-506, -310, -134, null]}, "seebeck_coefficient_with_scattering_by_density_of_states_microvolt_per_K": {"300 K": [-311, -134, -30, null], "600 K": [-402, -211, -61, null], "900 K": [-454, -259, -90, null]}, "seebeck_coefficient_by_axis_microvolt_per_K": {"a": {"300 K": [-361, -175, -51, null], "600 K": [-452, -258, -97, null], "900 K": [-506, -310, -134, null]}, "b": {"300 K": [-361, -175, -50, null], "600 K": [-451, -258, -96, null], "900 K": [-505, -309, -133, null]}, "c": {"300 K": [-362, -176, -51, null], "600 K": [-452, -259, -97, null], "900 K": [-507, -311, -135, null]}}, "conductivity_over_relaxation_time_1e18_per_ohm_m_s": {"300 K": [0.077, 0.76, 7.1, null], "600 K": [0.074, 0.74, 6.9, null], "900 K": [0.071, 0.71, 6.7, null]}, "conductivity_over_relaxation_time_by_axis_1e18_per_ohm_m_s": {"a": {"300 K": [0.077, 0.76, 7.1, null], "600 K": [0.074, 0.74, 6.9, null], "900 K": [0.071, 0.71, 6.7, null]}, "b": {"300 K": [0.074, 0.73, 6.7, null], "600 K": [0.071, 0.71, 6.6, null], "900 K": [0.068, 0.68, 6.4, null]}, "c": {"300 K": [0.08, 0.79, 7.4, null], "600 K": [0.077, 0.77, 7.2, null], "900 K": [0.075, 0.74, 7.1, null]}}, "fermi_level_above_the_conduction_band_bottom_eV": {"300 K": [-0.04, 0.03, 0.21, null], "600 K": [-0.14, -0.01, 0.19, null], "900 K": [-0.26, -0.08, 0.17, null]}, "conductivity_mass_in_electron_masses": {"300 K": [0.37, 0.37, 0.4, null], "600 K": [0.38, 0.38, 0.41, null], "900 K": [0.39, 0.4, 0.42, null]}, "seebeck_mass_in_electron_masses": {"300 K": [0.36, 0.36, 0.37, null], "600 K": [0.36, 0.36, 0.37, null], "900 K": [0.37, 0.37, 0.37, null]}, "highest_power_factor_over_relaxation_time_1e10_W_per_m_K2_s": {"300 K": 2.5, "600 K": 6.8, "900 K": 12}, "doping_at_that_power_factor_per_cm3": {"300 K": 2e+19, "600 K": 5e+19, "900 K": 1e+20}, "seebeck_coefficient_at_that_power_factor_microvolt_per_K": {"300 K": -130, "600 K": -135, "900 K": -137}, "gap_of_these_bands_eV": 4.67}, "structure": {"cell": {"a": 6.558, "b": 9.385, "c": 3.303}, "sites": [["Ca", "2a", 0, 0, 0], ["Ca", "4f", 0.25, 0.25, 0.5], ["Zn", "2b", 0.5, 0, 0], ["O", "4h", 0.2649, 0, 0.5], ["O", "4i", 0, 0.2513, 0]], "relaxed_in": "r²SCAN", "starting_structure": "a calculated one from the Alexandria database"}, "ground_state": {"method": "r²SCAN", "program": "dft", "energy_above_hull_meV_per_atom": 87, "magnetic_order": "none"}, "notes_on_the_results": {"notes": ["The bands are r²SCAN's, corrected by a fit to HSE06's own levels at 63 k-points. Near the edges the fit misses a point that is left out of it by about 4 meV, on average.", "The bands have a gap of 4.67 eV, against a gap of 3.68 eV in r²SCAN with spin–orbit coupling.", "Within 0.3 eV of their bottom, the conduction bands have minima at Γ (one valley).", "A null Seebeck coefficient at one doping is where the Fermi level would lie over 0.5 eV beyond the gap, which wasn't calculated."]}, "run_times": {"this_property": ["r²SCAN+SOC single point with band energies, 4 runs (8 atoms, 96 k-points): from 9 s (bands at 110 k-points) to 22 s (bands at 74 k-points) on 16 vCPUs, summing to 56 s.", "r²SCAN+SOC single point with band energies, 2 runs (8 atoms, 96 k-points): 20 s (bands at 8 k-points) and 24 s (bands at 16 k-points) on 4 vCPUs (Intel Xeon).", "Gaussian-process model of a hybrid's correction to the bands, 3 runs: 2 to 3 s each on 4 vCPUs (AMD EPYC), summing to 7 s.", "HSE06+SOC single point with band energies, 2 runs (8 atoms, 54 k-points, light settings): 36 s (bands at 27 k-points) and 61 s (bands at 20 k-points) on 16 vCPUs.", "BoltzTraP2, band interpolation and Boltzmann transport (8 atoms, 9 bands, 329 irreducible k-points): 8 s on 4 vCPUs (AMD EPYC).", "BoltzTraP2, band interpolation and search for valleys (8 atoms, 9 bands, 329 irreducible k-points): 5 s on 4 vCPUs (AMD EPYC).", "Together these used 45 vCPU-minutes."]}}